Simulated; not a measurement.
{"formula": "In3AlP4", "space_group": "P-43m", "property": "point defect", "of": {"defect": "Mg on In's site"}, "method": {"name": "HSE06 supercell at one k-point, with the atoms held where r²SCAN left them after a search in PBEsol, and corrected for its size", "program": "VASP 6.6.1, with our DFT code for the band gap and the permittivities, and pydefect 0.10.1 for the correction", "known_error": "Only two deep acceptors' levels were checked, which were 0.06 and 0.13 eV deeper than measured."}, "notes": ["Charges from +1 to −1 were calculated, in a supercell of 48 atoms whose images lie 10.0 Å apart. There, at one mean-value k-point, away from Γ, VASP relaxed eight defect structures with PBEsol, and then, with r²SCAN, the best at each charge that the defect held. A relaxation stops, often at its first step in the second functional, once it is predicted to gain under 4 meV more in the first or 8 meV in the second, and that gain is counted. One that runs out of steps may have up to 50 meV left. The size correction (after Kumagai and Oba) uses a static permittivity of 11.7.", "Only the nearest neighbours are listed, so longer bonds may be left out.", "A shallow level's depth isn't the hybrid's own, since the model takes its mass and permittivity from the study in r²SCAN.", "The remaining notes are on the crystal's structure and ground state.", "The gap in r²SCAN is typically 20 to 30% too narrow, by our tests."], "caution": "Some of these results are doubtful; see the notes after them.", "structure": {"cell": {"a": 5.793}, "sites": [["In", "3c", 0, 0.5, 0.5], ["Al", "1a", 0, 0, 0], ["P", "4e", 0.2386, 0.2386, 0.2386]], "relaxed_in": "r²SCAN", "starting_structure": "a calculated one from the Alexandria database"}, "values": {"host_band_gap_eV": 2.0, "stable_charges": [0, -1], "transition_levels": [{"charges": "0/-1", "above_valence_band_eV": 0.08, "below_conduction_band_eV": 1.92, "kind": "shallow acceptor"}]}, "ground_state": {"method": "r²SCAN", "program": "our DFT code", "energy_above_hull_meV_per_atom": 9, "magnetic_order": "none"}, "notes_on_the_results": {"notes": ["VASP then ran HSE06 on two of the defect's structures and on the perfect cell, with the atoms held. Those are the states that were stable in r²SCAN or might become so, and the hybrid hasn't tested any other charge. The valence-band top is the perfect cell's highest level, moved by r²SCAN's step from its k-point to the true top, and the gap of 2.0 eV is HSE06's by our DFT code.", "As the Fermi level rises through the gap, the defect's charge goes from 0 to −1. (0/−1) is shallow: no deeper state of its hole was found, and a hydrogen-like model with a calculated band mass of 0.82 free-electron masses binds it by roughly 0.081 eV. No positive state was found to be stable in the gap.", "Counting from the valence-band top, the study from r²SCAN's energies, in the same gap, has (0/−1) shallow, about 0.081 eV from the valence-band top by a hydrogen-like model.", "At a charge of −1, it has 4 P at 2.50 Å, where In had 4 P at 2.55 Å.", "In HSE06 some of the charge is in a band at a charge of 0, so that state is left out.", "These further numbers aren't settled. A state at a charge of 0 isn't counted, since some of the charge is in a band. If it is counted, then by HSE06's own states, at 0 and −1, (0/−1) lies 0.08 eV inside the valence band. The energy of so spread a hole depends on the cell. At its one k-point, the perfect crystal's highest filled level lies 0.44 eV below the valence-band top, and the hole gains up to 0.11 eV by exchange with itself."]}, "run_times": {"this_property": ["Our DFT code, r²SCAN single point (8 atoms, 54 k-points): 5 s on 4 vCPUs (AMD EPYC).", "Our DFT code, HSE06 single point with band energies (8 atoms, 54 k-points, bands at 1 k-point): 16 s on 16 vCPUs (AMD EPYC).", "Our DFT code, r²SCAN single point with band energies (8 atoms, 5×5×5 k-mesh, bands at 4 k-points): 6 s on 4 vCPUs (AMD EPYC).", "Our DFT code, r²SCAN DFPT Γ-point phonons, permittivity and Born charges with their ground state (8 atoms, 5×5×5 k-mesh, further k-points of its own for the field's response): 20 s on 16 vCPUs (AMD EPYC).", "pydefect, finite-size charge corrections, 8 runs: 1 to 3 s each on 4 vCPUs, summing to 17 s.", "Its runs, timed or not, include those on the perfect crystal, and the semilocal search for the defect's structures."]}}